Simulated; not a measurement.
{"formula": "CaYPdZn", "space_group": "Amm2", "property": "Bader charges", "method": {"name": "r²SCAN, with Bader's analysis of the density", "program": "our DFT code", "known_error": "In our tests on over 100 crystals, our DFT code's and VASP's mean charges of an element differed by 0.01 e in the median, and by about 0.3 e at most, in perchlorates, where our DFT code's match a calculation with all the electrons."}, "notes": ["A Bader charge is not an oxidation state: in a salt it's usually smaller, and in an alloy it also counts how the atoms share the space.", "Our own script averages the atoms' charges, and gives any maximum of the density on a bond between two like atoms of a non-metal or metalloid to those atoms.", "Electrons between the atoms, as in an electride, count as an atom's unless the density has a maximum there."], "structure": {"cell": {"a": 4.268, "b": 3.933, "c": 11.28}, "sites": [["Ca", "2a", 0, 0, 0], ["Y", "2b", 0.5, 0, 0.2855], ["Pd", "2a", 0, 0, 0.7203], ["Zn", "2b", 0.5, 0, 0.5774]], "relaxed_in": "r²SCAN", "starting_structure": "a calculated one from the Alexandria database"}, "values": {"mean_charges_e": {"Ca": 1.32, "Y": 1.55, "Pd": -1.8, "Zn": -1.07}, "mean_basin_volumes_Å3": {"Ca": 14.9, "Y": 18.9, "Pd": 32.6, "Zn": 28.2}}, "ground_state": {"method": "r²SCAN", "program": "our DFT code", "energy_above_hull_meV_per_atom": 48, "magnetic_order": "none"}, "run_times": {"this_property": ["Our DFT code, r²SCAN single point with Bader charges (4 atoms, 2,112 k-points): 50 s on 4 vCPUs (AMD EPYC)."]}}